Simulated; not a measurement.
{"formula": "MnP4O11", "space_group": "P2_1/c", "property": "orbital make-up of the electronic states", "method": {"name": "r²SCAN+U (U = 1.7 eV on Mn), with Löwdin's projections of the states", "program": "our DFT code", "known_error": "In our tests on eleven compounds of Cr to Ni, VASP's U, which acts on other orbitals than our DFT code's, gave the d states 1 to 9 points more of the valence edge, in one made the lowest empty state another band's, and moved the d states' centre up by up to 0.4 eV and the anion's p down by up to 0.6 in the five where those were compared, while another choice of orbitals often changes a share by 10 to 60% of itself."}, "notes": ["Our DFT code projects the states on free atoms' orbitals, made orthogonal by Löwdin's method, and our own script averages over energy, so counts and shares are approximate.", "A shell's centre is the mean energy of the middle 80% of its filled states, over all its element's atoms, and its marks are the means around their 10% and 90% points. Its count includes its share of the bonds, so a formally empty shell has one too.", "Energies are from the valence-band top, and states are counted down to −12 eV. A shell may have gaps between its marks, so its centre is a mean and needn't be a level. Weight in a distant band can pull a mark far out, and the centre too.", "The U lowers the filled states of the shell that it acts on and raises the empty ones, so these figures depend on its size.", "The shares of the highest filled and the lowest empty state are means over any states that are degenerate with them. Those within 0.3 eV can differ, since a flatter band nearby can outweigh that state.", "The remaining notes are on the crystal's structure and ground state.", "In our tests on oxides of divalent Mn or Ni, the gap in r²SCAN with a U was mostly too narrow, by up to 1.8 eV.", "r²SCAN+U can choose the wrong magnetic order, or give one to a crystal that really has none."], "caution": "Some of these results are doubtful; see the notes after them.", "structure": {"cell": {"a": 5.497, "b": 22.481, "c": 7.554, "beta": 109.76}, "sites": [["Mn", "4e", 0.003, 0.1133, 0.3707], ["P", "4e", 0.312, 0.0721, 0.8178], ["P", "4e", 0.3346, 0.679, 0.5546], ["P", "4e", 0.4003, 0.6962, 0.9634], ["P", "4e", 0.4033, 0.0335, 0.2057], ["O", "4e", 0.0857, 0.0745, 0.6475], ["O", "4e", 0.1047, 0.656, 0.4088], ["O", "4e", 0.1927, 0.6835, 0.0402], ["O", "4e", 0.2253, 0.0427, 0.3106], ["O", "4e", 0.2384, 0.0458, 0.9841], ["O", "4e", 0.2717, 0.6956, 0.7348], ["O", "4e", 0.3432, 0.5629, 0.2504], ["O", "4e", 0.3545, 0.1633, 0.4829], ["O", "4e", 0.4236, 0.1362, 0.8844], ["O", "4e", 0.4439, 0.5383, 0.6943], ["O", "4e", 0.4706, 0.7335, 0.4979]], "relaxed_in": "r²SCAN+U (U = 1.7 eV on Mn)", "starting_structure": "a calculated one from the Materials Project"}, "values": {"filled_shells": {"Mn 3d": {"electrons_per_atom": 5.1, "centre_eV": -1.52, "lower_mark_eV": -4.8, "upper_mark_eV": -0.1}, "P 3p": {"electrons_per_atom": 1.0, "centre_eV": -7.26, "lower_mark_eV": -11.1, "upper_mark_eV": -3.2}, "O 2p": {"electrons_per_atom": 4.8, "centre_eV": -4.7, "lower_mark_eV": -8.5, "upper_mark_eV": -2.3}}, "shares_within_0.3_eV_of_the_valence_band_top_percent": {"Mn 3d": 70, "O 2p": 21, "P 3p": 1, "the rest": 7}, "shares_within_0.3_eV_of_the_conduction_band_bottom_percent": {"O 2p": 7, "P 3p": 1, "the rest": 92}, "shares_of_the_highest_filled_state_percent": {"Mn 3d": 70, "O 2p": 22, "P 3p": 2, "the rest": 7}, "shares_of_the_lowest_empty_state_percent": {"O 2p": 6, "the rest": 94}, "other_spins_edge_below_the_valence_band_top_eV": 1.77, "other_spins_edge_above_the_conduction_band_bottom_eV": 0.16, "top_and_bottom_have_opposite_spins": false}, "ground_state": {"method": "r²SCAN+U", "program": "our DFT code", "energy_above_hull_meV_per_atom": 0, "magnetic_order": "ferromagnetic", "kind_of_order_is_decided_in_this_method": false}, "notes_on_the_results": {"notes": ["What a shell has below the lowest energy that is counted, as in the 2s bands of N, O and F, is left out, so its count can be short. That limit may run through a band here, so the marks and centres of P 3p may depend on it.", "The rest of the states lies in shells that aren't named, such as most elements' outer s, or in no orbital, as between the atoms. At the conduction-band bottom it is so large that the named shells are a poor description. Most metals' empty p shells aren't projected on, so their neighbours' counts and shares take in part of that weight.", "The remaining notes are on the crystal's structure and ground state.", "The magnetic order is undecided, since the lowest states are too close to rank with confidence.", "The gap depends on the order: in r²SCAN+U and on the same k-points, another state, with opposed spins and no net moment, has a gap that is 0.10 eV wider."]}, "run_times": {"this_property": ["Our DFT code, r²SCAN+U single point with density of states (64 atoms, 60 k-points, 264-point k-mesh for the density of states, spin-polarised): 8.8 min on 16 vCPUs (AMD EPYC)."]}}